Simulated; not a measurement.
{"formula": "BaSrPd2In4", "space_group": "Amm2", "property": "electron–phonon coupling and superconductivity", "method": {"name": "Harmonic phonons and their coupling to the electrons by linear response in r²SCAN, without spin–orbit coupling, and then the isotropic Eliashberg equations, with an assumed μ* of 0.13, the conventional value (arXiv:cond-mat/9604124), which we take at the phonons' root mean square energy", "program": "dft", "known_error": "In our tests on 39 superconductors it gave 0.3 to 5.5 times the measured transition temperature, and typically 1.3 times, on 20 its λ was typically 1.5 times the value inferred from experiment, and a few metals that hardly superconduct, or don't, got transitions of up to 12 K."}, "notes": ["The mesh of phonons stands for a supercell 11 Å wide. The electrons' smearing of 0.4 eV, with which the phonons were calculated, can hide a weak charge-density wave. For the sums over the Fermi surface, the phonons and their coupling were interpolated onto a much denser mesh.", "A transition temperature of zero means that none was found down to 0.1 K."], "caution": "Some of these results are doubtful; see the notes after them.", "values": {"electron_phonon_coupling_lambda": 0.34, "lambda_by_the_element_that_moves": {"Ba": 0.05, "Sr": 0.04, "Pd": 0.08, "In": 0.17}, "three_lowest_branches_share_of_lambda_percent": 32, "most_strongly_coupled_share_of_the_zone_that_gives_half_of_lambda_percent": 44, "superconducting_temperature_K": 0.0, "superconducting_temperature_at_other_mu_star_K": {"0.10": 0.14, "0.16": 0}, "superconducting_temperature_anisotropic_K": 0.0, "sommerfeld_coefficient_with_phonon_enhancement_mJ_per_K2_per_mol_of_formula_units": 9.7, "states_of_both_spins_at_fermi_level_per_eV_per_atom": 0.38, "plasma_energy_eV": 3.9, "root_mean_square_fermi_speed_1e6_m_per_s": 0.63, "coupling_weighted_logarithmic_mean_phonon_energy_meV": 8.7, "coupling_weighted_root_mean_square_phonon_energy_meV": 10, "lambda_times_mean_square_phonon_energy_meV2": 38, "phonon_energy_below_which_half_of_lambda_lies_meV": 9.2, "highest_phonon_energy_meV": 20}, "structure": {"cell": {"a": 8.04, "b": 4.56, "c": 11.341}, "sites": [["Ba", "2a", 0, 0, 0], ["Sr", "2b", 0.5, 0, 0.1068], ["Pd", "2a", 0, 0, 0.275], ["Pd", "2b", 0.5, 0, 0.8314], ["In", "4c", 0.1988, 0, 0.714], ["In", "4c", 0.3102, 0, 0.3918]], "relaxed_in": "r²SCAN", "starting_structure": "a calculated one from the Open Quantum Materials Database"}, "ground_state": {"method": "r²SCAN", "program": "dft", "energy_above_hull_meV_per_atom": 8, "magnetic_order": "none"}, "notes_on_the_results": {"notes": ["With an eighth of the points on the mesh for the Fermi surface, λ comes out within 1%. The full mesh's density of states is within 3% of the converged one. The phonons' own mesh wasn't refined. At q = (0, 0, 1), q = (0, 0.5, 0.5), q = (0.5, 0, 0) and q = (0.5, 0.5, 0.5) in the reciprocal axes of the cell that is given, where a distortion would double the primitive cell, the phonons are merely interpolated, so an instability there could be missed."]}, "run_times": {"this_property": ["r²SCAN single point, 2 runs (8 atoms): 14 s (48 k-points) and 39 s (480 k-points) on 4 vCPUs (Intel Xeon).", "r²SCAN relaxation, 2 runs (8 atoms, 5 steps): 17 s (240 k-points) and 22 s (480 k-points) on 16 vCPUs (Intel Xeon).", "r²SCAN DFPT electron–phonon coupling with its ground state, Boltzmann resistivity and Eliashberg equations (8 atoms, 162 k-points, 6-point q-mesh, 3,072-point fine k- and q-mesh): 66 min on 60 vCPUs (Intel Xeon).", "Together these used 66 vCPU-hours."]}}